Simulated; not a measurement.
{"series": "one dangling bond's passivants (at H120, a dangling bond on As, backed by two Ga and one In) in a stack of Al₂O₃ on In₀.₅Ga₀.₅As(110), by the passivant", "what_changes": "the passivant", "about": "These values are gathered from the members' own records, and the series may have further members that aren't given here. A pair of members is compared in the methods that have both. The methods disagree on it if two put it in opposite orders, each by more than any stated margin, and it's otherwise too close to tell if one is within that margin. Signs are counted likewise. A percentage is null where the mean size is within the margin. Agreement between methods doesn't show that they're right.", "quantities": [{"quantity": "the binding energy against the free atoms or radicals, in eV, with the Fermi level at mid-gap in In₀.₅Ga₀.₅As", "methods_and_checks": ["Plane-wave PAW DFT, with waves that fade out about a cutoff of 510 eV and end at 561, the one k-point (¼, ¼, ¼) and 0.01 eV of Gaussian smearing. The meta-GGA r²SCAN and the screened hybrid HSE06 each relaxed all the atoms, at a fixed lattice. The learned potential PET-MAD proposed the forms. Each defect is in its lowest held charge, and a group such as OH is whole unless a note says otherwise. A layer's band edges are calculated apart, in the same functional on a k-mesh, and lined up by the potential at its inner atoms. They are the bulk material's, and lack a thin layer's confinement, though a monolayer's are those of the lone sheet. A crystal's have r²SCAN's shift from spin–orbit coupling, which nothing else has, and a glass's lie in the tails of its bands. Against 10 measured activation energies of H₂'s reaction with dangling bonds and of the H's loss, with zero-point terms, HSE06 was 0.35 eV off on average (16% of their size). That missed our marks, but beat predicting no change between like cases. The others' mean misses were: HISS 0.36 eV (17%), r²SCAN 0.39 eV (18%). At the Si and Ge of a channel, its barriers counted from H₂ in the gas were on average 0.33 eV too low (21%), and its energies to free an H atom 0.48 eV too high (18%). Some of the measured barriers count from H₂ dissolved in the oxide, which could move that first error by 0.1 eV (6%) either way. Those are all in Si, SiGe, SiC or SiO₂, and no other material's, passivant's or step's energy was checked. r²SCAN's anharmonic X–H stretches were on average 2.6% from 12 measured ones, some of them on free surfaces. That failed our check, as it did no better between like cases than predicting no change. Against 10 measured levels of dangling bonds at Si and SiC under SiO₂, HSE06 was 0.58 eV off on average (28% of the gap). That failed our check, as it did no better between like cases than predicting no change. On Si its +1/0 levels were on average 0.31 eV too low (28%), and its 0/−1 levels 0.13 eV too high (12%). On SiC those of a C adatom over a second-layer C, which may not be the measured centre, were 2.01 eV too high (62%). Against 46 measured levels of main-group defects in bulk crystals, placed in the middle of such stacks' channels, HSE06 gave a value for 43, and was 0.13 eV off on average (7% of the gap). That missed our marks, but beat predicting no change between like cases. Against 24 measured levels of transition metals placed likewise, HSE06 was 0.18 eV off on average (13% of the gap). That passed our check. Against 9 measured levels in insulators, which are less surely assigned, HSE06 gave a value for 7, and was 0.54 eV off on average (8% of the insulator's calculated gap), mostly too low. That missed our marks, but beat predicting no change between like cases. Against 36 measured valence offsets at insulators, HSE06 was 0.73 eV off on average (36% of their size), mostly too low. That missed our marks, but beat predicting no change between like cases. HSE06's isotropic hyperfine couplings were a median of 22% from 9 measured ones. That missed our marks, but beat predicting no change between like cases. For Al₂O₃ on In₀.₅Ga₀.₅As(110), the HSE06 barrier for holes from In₀.₅Ga₀.₅As into amorphous Al₂O₃, as a mean over its interfaces, is 1.04 eV (39%) over one laboratory's measurement. For Al₂O₃ on In₀.₅Ga₀.₅As(110), the HSE06 barrier for electrons from the valence edge of In₀.₅Ga₀.₅As into amorphous Al₂O₃, as a mean over its interfaces, is 1.63 eV (48%) under the median of 2 laboratories' measurements. On Al₂O₃ on In₀.₅Ga₀.₅As(110): Its faces' As was allowed to bond to the film's metal but not to O, which sets a large dipole. Six As and two Ga atoms there are threefold. In HSE06 the film's bands, and probably its defects' levels with them, lie 1.5 eV lower against the channel than on a cation-terminated (001) face, and the barrier for electrons is 1.2 eV in place of 2.8. Measured barriers are nearer the latter."], "members": [{"member": "Cl", "note": "At mid-gap HSE06 has the charge −1 when bare, and 0 with the passivant. The stack was built round an H atom at this site, so a larger passivant may have less room than one that was there as the insulator grew. In HSE06 the passivant isn't only a cap, as it also bonds to other atoms: in charge 0, Ga10. Such a charge's energies aren't those of one bond. In HSE06's charge −1 the passivant has left the defect's own atoms, and bonds to Ga10. In HSE06's charge −2 the passivant has left the defect's own atoms, and bonds to Ga10. With the passivant: In HSE06's charge −1 and −2 every held start rebonded, so that the defect left the site at which it was made, or spread into the glass. A level to a charge that stayed includes that rearrangement, which needn't be undone when the carrier returns. With the passivant: In r²SCAN charge 0 lies 0.12 eV lower, by its relaxation alone, once the defect has moved to a site nearby, which isn't counted here.", "HSE06": 1.02, "HISS": 0.99, "r²SCAN": 1.11}, {"member": "F", "note": "At mid-gap HSE06 has the charge −1 when bare, and 0 with the passivant. The stack was built round an H atom at this site, so a larger passivant may have less room than one that was there as the insulator grew. In HSE06 the passivant isn't only a cap, as it also bonds to other atoms: in charge 0, Ga10. Such a charge's energies aren't those of one bond. In HSE06's charge −1 the passivant has left the defect's own atoms, and bonds to Ga8. In HSE06's charge −2 the passivant has left the defect's own atoms, and bonds to Ga8. With the passivant: In HSE06's charge −1 and −2 every held start rebonded, so that the defect left the site at which it was made, or spread into the glass. A level to a charge that stayed includes that rearrangement, which needn't be undone when the carrier returns.", "HSE06": 3.05, "HISS": 3.13, "r²SCAN": 3.43}, {"member": "H", "note": "At mid-gap HSE06 has the charge −1 when bare, and 0 with the passivant. ", "HSE06": 2.15, "HISS": 2.13, "r²SCAN": 2.16}, {"member": "OH", "note": "At mid-gap HSE06 has the charge −1 when bare, and 0 with the passivant. The stack was built round an H atom at this site, so a larger passivant may have less room than one that was there as the insulator grew. In HSE06 the passivant isn't only a cap, as it also bonds to other atoms: in charge 0, −1 and −2, Ga8. Such a charge's energies aren't those of one bond.", "HSE06": 2.1, "HISS": 2.16, "r²SCAN": 2.15}], "agreement": {"margin": 0.05, "all methods": {"on_each_member's_sign": {"agree": 4, "disagree": 0}, "on_each_pair's_order": {"agree": 5, "disagree": 0, "too_close_to_tell": 1}}, "HISS against HSE06": {"on_each_member's_sign": {"agree": 4, "disagree": 0}, "on_each_pair's_order": {"agree": 5, "disagree": 0, "too_close_to_tell": 1}, "mean_difference": 0.0225, "mean_absolute_difference_as_percent_of_the_mean_size": 2.3, "mean_absolute_difference_in_changes_between_members_as_percent_of_their_mean_size": 6.7}, "r²SCAN against HSE06": {"on_each_member's_sign": {"agree": 4, "disagree": 0}, "on_each_pair's_order": {"agree": 5, "disagree": 0, "too_close_to_tell": 1}, "mean_difference": 0.133, "mean_absolute_difference_as_percent_of_the_mean_size": 6.4, "mean_absolute_difference_in_changes_between_members_as_percent_of_their_mean_size": 18.7}}}, {"quantity": "the energy that passivation takes up, in eV, with atoms exchanged with their elements and the Fermi level at mid-gap in In₀.₅Ga₀.₅As", "methods_and_checks": ["Plane-wave PAW DFT, with waves that fade out about a cutoff of 510 eV and end at 561, the one k-point (¼, ¼, ¼) and 0.01 eV of Gaussian smearing. The meta-GGA r²SCAN and the screened hybrid HSE06 each relaxed all the atoms, at a fixed lattice. The learned potential PET-MAD proposed the forms. Each defect is in its lowest held charge, and a group such as OH is whole unless a note says otherwise. A layer's band edges are calculated apart, in the same functional on a k-mesh, and lined up by the potential at its inner atoms. They are the bulk material's, and lack a thin layer's confinement, though a monolayer's are those of the lone sheet. A crystal's have r²SCAN's shift from spin–orbit coupling, which nothing else has, and a glass's lie in the tails of its bands. Against 10 measured activation energies of H₂'s reaction with dangling bonds and of the H's loss, with zero-point terms, HSE06 was 0.35 eV off on average (16% of their size). That missed our marks, but beat predicting no change between like cases. The others' mean misses were: HISS 0.36 eV (17%), r²SCAN 0.39 eV (18%). At the Si and Ge of a channel, its barriers counted from H₂ in the gas were on average 0.33 eV too low (21%), and its energies to free an H atom 0.48 eV too high (18%). Some of the measured barriers count from H₂ dissolved in the oxide, which could move that first error by 0.1 eV (6%) either way. Those are all in Si, SiGe, SiC or SiO₂, and no other material's, passivant's or step's energy was checked. r²SCAN's anharmonic X–H stretches were on average 2.6% from 12 measured ones, some of them on free surfaces. That failed our check, as it did no better between like cases than predicting no change. Against 10 measured levels of dangling bonds at Si and SiC under SiO₂, HSE06 was 0.58 eV off on average (28% of the gap). That failed our check, as it did no better between like cases than predicting no change. On Si its +1/0 levels were on average 0.31 eV too low (28%), and its 0/−1 levels 0.13 eV too high (12%). On SiC those of a C adatom over a second-layer C, which may not be the measured centre, were 2.01 eV too high (62%). Against 46 measured levels of main-group defects in bulk crystals, placed in the middle of such stacks' channels, HSE06 gave a value for 43, and was 0.13 eV off on average (7% of the gap). That missed our marks, but beat predicting no change between like cases. Against 24 measured levels of transition metals placed likewise, HSE06 was 0.18 eV off on average (13% of the gap). That passed our check. Against 9 measured levels in insulators, which are less surely assigned, HSE06 gave a value for 7, and was 0.54 eV off on average (8% of the insulator's calculated gap), mostly too low. That missed our marks, but beat predicting no change between like cases. Against 36 measured valence offsets at insulators, HSE06 was 0.73 eV off on average (36% of their size), mostly too low. That missed our marks, but beat predicting no change between like cases. HSE06's isotropic hyperfine couplings were a median of 22% from 9 measured ones. That missed our marks, but beat predicting no change between like cases. For Al₂O₃ on In₀.₅Ga₀.₅As(110), the HSE06 barrier for holes from In₀.₅Ga₀.₅As into amorphous Al₂O₃, as a mean over its interfaces, is 1.04 eV (39%) over one laboratory's measurement. For Al₂O₃ on In₀.₅Ga₀.₅As(110), the HSE06 barrier for electrons from the valence edge of In₀.₅Ga₀.₅As into amorphous Al₂O₃, as a mean over its interfaces, is 1.63 eV (48%) under the median of 2 laboratories' measurements. On Al₂O₃ on In₀.₅Ga₀.₅As(110): Its faces' As was allowed to bond to the film's metal but not to O, which sets a large dipole. Six As and two Ga atoms there are threefold. In HSE06 the film's bands, and probably its defects' levels with them, lie 1.5 eV lower against the channel than on a cation-terminated (001) face, and the barrier for electrons is 1.2 eV in place of 2.8. Measured barriers are nearer the latter."], "members": [{"member": "Cl", "note": "At mid-gap HSE06 has the charge −1 when bare, and 0 with the passivant. The stack was built round an H atom at this site, so a larger passivant may have less room than one that was there as the insulator grew. In HSE06 the passivant isn't only a cap, as it also bonds to other atoms: in charge 0, Ga10. Such a charge's energies aren't those of one bond. In HSE06's charge −1 the passivant has left the defect's own atoms, and bonds to Ga10. In HSE06's charge −2 the passivant has left the defect's own atoms, and bonds to Ga10. With the passivant: In HSE06's charge −1 and −2 every held start rebonded, so that the defect left the site at which it was made, or spread into the glass. A level to a charge that stayed includes that rearrangement, which needn't be undone when the carrier returns. With the passivant: In r²SCAN charge 0 lies 0.12 eV lower, by its relaxation alone, once the defect has moved to a site nearby, which isn't counted here.", "HSE06": 0.29, "HISS": 0.22, "r²SCAN": 0.18}, {"member": "F", "note": "At mid-gap HSE06 has the charge −1 when bare, and 0 with the passivant. The stack was built round an H atom at this site, so a larger passivant may have less room than one that was there as the insulator grew. In HSE06 the passivant isn't only a cap, as it also bonds to other atoms: in charge 0, Ga10. Such a charge's energies aren't those of one bond. In HSE06's charge −1 the passivant has left the defect's own atoms, and bonds to Ga8. In HSE06's charge −2 the passivant has left the defect's own atoms, and bonds to Ga8. With the passivant: In HSE06's charge −1 and −2 every held start rebonded, so that the defect left the site at which it was made, or spread into the glass. A level to a charge that stayed includes that rearrangement, which needn't be undone when the carrier returns.", "HSE06": -2.27, "HISS": -2.48, "r²SCAN": -2.57}, {"member": "H", "note": "At mid-gap HSE06 has the charge −1 when bare, and 0 with the passivant. ", "HSE06": 0.12, "HISS": 0.13, "r²SCAN": 0.17}, {"member": "O in place of the As", "note": "At mid-gap HSE06 has the charge −1 when bare, and 0 with the passivant. With the passivant: In HSE06's charge −2 every held start rebonded, so that the defect left the site at which it was made, or spread into the glass. A level to a charge that stayed includes that rearrangement, which needn't be undone when the carrier returns. With the passivant: In charge −2 the atoms ended in different forms in HSE06 and r²SCAN, so part of their difference is one of structure. With the passivant: In HSE06's charge 0 the stack has rebonded well beyond the defect, and an atom over 5 Å away has moved by over 1 Å. Its energy and levels include that rearrangement. "}, {"member": "OH", "note": "At mid-gap HSE06 has the charge −1 when bare, and 0 with the passivant. The stack was built round an H atom at this site, so a larger passivant may have less room than one that was there as the insulator grew. In HSE06 the passivant isn't only a cap, as it also bonds to other atoms: in charge 0, −1 and −2, Ga8. Such a charge's energies aren't those of one bond.", "HSE06": -1.71, "HISS": -1.93, "r²SCAN": -1.7}]}, {"quantity": "the level 0/−1 with the passivant, in eV over the valence edge of In₀.₅Ga₀.₅As"}, {"quantity": "the level 0/−2 with the passivant, in eV over the valence edge of In₀.₅Ga₀.₅As"}, {"quantity": "the level −1/−2 with the passivant, in eV over the valence edge of In₀.₅Ga₀.₅As"}]}